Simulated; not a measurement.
{"formula": "La4N2Se3", "space_group": "C2/c", "property": "dielectric response", "method": {"name": "r²SCAN perturbation theory for the field, and r²SCAN+rVV10 finite displacements for the vibrations, at 0 K", "program": "dft", "known_error": "In our tests against measurements, in r²SCAN, electronic permittivities of main-group and closed-shell compounds were typically 4% too high (65 crystals), and static ones under 20 were 4% off (85, mostly measured at room temperature)."}, "notes": ["The indices and the reflectance, at normal incidence, hold well below the gap and above the vibrations, and the polarisability is by Clausius and Mossotti's relation. A single permittivity is a mean over directions, and the single index and the reflectance follow from the mean electronic permittivity. The principal indices are listed lowest first, and the birefringence is their spread.", "Tensors have x along a and y in the plane of a and b, and a Born tensor is that of the atom at its site's listed position, with a row for each direction of the field. An element's sites are numbered in the structure's order.", "The listed frequencies are harmonic, at Γ and transverse, with each degenerate set given once. Stability away from Γ wasn't calculated.", "The remaining notes are on the crystal's structure and ground state.", "The gap in r²SCAN+rVV10 is typically 20 to 30% too narrow, by our tests."], "structure": {"cell": {"a": 13.347, "b": 10.342, "c": 6.57, "beta": 89.96}, "sites": [["La", "8f", 0.1255, 0.1816, 0.0295], ["La", "8f", 0.1647, 0.422, 0.5741], ["N", "8f", 0.2058, 0.3745, 0.9164], ["Se", "4e", 0, 0.4031, 0.25], ["Se", "8f", 0.1162, 0.1308, 0.5356]], "relaxed_in": "r²SCAN+rVV10", "starting_structure": "a calculated one from the Materials Project"}, "values": {"static_permittivity": 19.0, "electronic_permittivity": 6.79, "ionic_permittivity": 12.2, "refractive_index": 2.61, "principal_refractive_indices": [2.557, 2.629, 2.632], "birefringence": 0.075, "reflectance_below_the_gap": 0.198, "electronic_polarisability_Å3_per_formula_unit": 35.7, "static_permittivity_tensor": [[15.4, 0, 1.2], [0, 19.3, 0], [1.2, 0, 22.2]], "electronic_permittivity_tensor": [[6.73, 0, 0.19], [0, 6.93, 0], [0.19, 0, 6.72]], "born_charges_e": [{"site": "La1", "mean": 3.92, "tensor": [[4.26, -0.09, -0.11], [-0.14, 4.16, -0.39], [-0.13, -0.32, 3.35]]}, {"site": "La2", "mean": 3.97, "tensor": [[3.57, -0.33, 0.34], [-0.46, 4.1, -0.63], [0.36, -0.65, 4.25]]}, {"site": "N", "mean": -4.02, "tensor": [[-3.69, 0.21, -0.24], [0.37, -4.39, 0.38], [-0.13, 0.04, -3.98]]}, {"site": "Se1", "mean": -2.58, "tensor": [[-3.17, 0, -0.06], [0, -2.35, 0], [-0.35, 0, -2.21]]}, {"site": "Se2", "mean": -2.59, "tensor": [[-2.57, 0.19, 0.03], [0.23, -2.69, -0.07], [0.08, -0.09, -2.51]]}], "infrared_active_frequencies_cm-1": [74, 78, 82, 87, 95, 96, 100, 116, 125, 130, 133, 134, 145, 146, 154, 159, 181, 192, 322, 341, 433, 445, 456, 459], "permittivity_that_each_adds": [1.49, 0.04, 0.04, 1.54, 0.0, 0.11, 0.05, 0.22, 0.61, 0.55, 0.66, 0.43, 0.49, 0.82, 0.81, 0.02, 0.29, 0.0, 1.62, 1.19, 0.24, 0.09, 0.14, 0.68], "other_optical_frequencies_cm-1": [70, 76, 78, 87, 89, 95, 96, 97, 112, 125, 132, 132, 134, 137, 142, 152, 153, 158, 174, 188, 201, 320, 337, 350, 439, 489, 526], "highest_polar_longitudinal_frequency_cm-1": 532}, "ground_state": {"method": "r²SCAN+rVV10", "program": "dft", "energy_above_hull_meV_per_atom": 0, "magnetic_order": "none"}, "notes_on_the_results": {"notes": ["Of the 12.2 that the ions add to the mean permittivity, 1.62 comes from the vibration at 322 cm⁻¹ (kinetic energy 96% N), 1.54 from that at 87 cm⁻¹ (50% La and 49% Se) and 1.49 from that at 74 cm⁻¹ (52% La and 46% Se). The polar vibrations' mean frequency, weighted by what each adds and taken over inverse squares, is 124 cm⁻¹.", "The lowest optical vibration's kinetic energy is 74% La and 24% Se, and the highest one's 99% N.", "The structure's symmetry forbids piezoelectricity."]}, "run_times": {"this_property": ["r²SCAN+rVV10 finite-difference Γ-point phonons with their ground state (18 atoms, 32 k-points): 4.5 min on 16 vCPUs (AMD EPYC).", "r²SCAN DFPT permittivity and Born charges with their ground state (18 atoms, 32 k-points, further k-points of its own for the field's response): 44 s on 16 vCPUs (AMD EPYC).", "Together these used 84 vCPU-minutes."]}}